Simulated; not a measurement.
{"formula": "AgCu2PSe4", "space_group": "I-42m", "property": "point defect", "of": {"defect": "Cu vacancy"}, "method": {"name": "r²SCAN supercell at one k-point, searched from several starting structures in PBEsol, corrected for its size, and set against HSE06's band edges", "program": "VASP 6.6.1, with our DFT code for the band edges and the permittivity, and pydefect 0.10.1 for the correction", "known_error": "This sort of defect wasn't checked systematically, but donors' levels deeper than 0.1 eV were 0.4 eV from measured ones on average, and anion vacancies' 0.6 eV; formation energies were 0.5 eV off for Schottky and Frenkel pairs, nearly all in halides, and a like calculation of neutral oxygen vacancies was 0.8 eV off."}, "notes": ["The remaining notes are on the crystal's structure and ground state.", "r²SCAN puts Cu's and Ag's filled d levels too high, so such a compound's gap is typically 0.6 to 1.1 eV too narrow, and can close."], "caution": "Some of these results are doubtful; see the notes after them.", "structure": {"cell": {"a": 5.788, "c": 10.389}, "sites": [["Ag", "2a", 0, 0, 0], ["Cu", "4d", 0, 0.5, 0.25], ["P", "2b", 0, 0, 0.5], ["Se", "8i", 0.2214, 0.2214, 0.3693]], "relaxed_in": "r²SCAN", "starting_structure": "a calculated one from the Alexandria database"}, "values": {"host_band_gap_eV": 1.25, "stable_charges": [0, -1], "transition_levels": [{"charges": "0/-1", "above_valence_band_eV": 0.04, "below_conduction_band_eV": 1.21, "kind": "shallow acceptor"}], "formation_energy_with_fermi_level_at_valence_band_top_eV": {"0": 0.27, "-1": 0.32}, "formation_energy_with_fermi_level_in_mid_gap_eV": -0.31, "growth_for_these_energies": {"favours_the_defect": "most", "chemical_potentials_from_elements_at_0_K_eV": {"Cu": -0.41}, "in_equilibrium_with": ["elemental Se", "solid Ag₂PSe₃ from the Materials Project", "solid Cu₃PSe₄ from the Materials Project"]}, "opposite_growth": {"chemical_potentials_from_elements_at_0_K_eV": {"Cu": -0.29}, "in_equilibrium_with": ["solid Ag₂PSe₃ from the Materials Project", "solid Cu₃PSe₄ from the Materials Project", "solid Ag₇PSe₆ from the Materials Project"], "adds_to_formation_energy_eV": 0.12}}, "ground_state": {"method": "r²SCAN", "program": "our DFT code", "energy_above_hull_meV_per_atom": 0, "magnetic_order": "none"}, "notes_on_the_results": {"notes": ["Charges from +1 to −1 were calculated, in a supercell of 48 atoms whose images lie 10.5 Å apart. There, at one mean-value k-point, away from Γ, VASP relaxed six defect structures with PBEsol, and then, with r²SCAN, the best at each charge that the defect held. A relaxation stops, often at its first step in the second functional, once it is predicted to gain under 4 meV more in the first or 8 meV in the second, and that gain is counted. One that runs out of steps may have up to 50 meV left. The size correction (after Kumagai and Oba) uses a static permittivity of 12.1 to 12.3 by axis, from our DFT code's perturbation theory with r²SCAN. That functional gives this crystal a direct gap of only 0.53 eV, so the permittivity is a rough one, from a coarse k-mesh that avoids the points of high symmetry.", "Aligned by the mean electrostatic potential, HSE06's valence-band top lies 0.52 eV below r²SCAN's, and its conduction-band bottom 0.21 eV above r²SCAN's, whose gap is 0.53 eV with the supercell's settings. Unless it is said below, a deep level stays put while those edges move, so its depth changes by that edge's shift.", "The level (0/−1) is shallow: no deeper state of its hole was found by a search that began in PBEsol, and a hydrogen-like model with a calculated band mass of 0.44 free-electron masses binds it by roughly 0.041 eV.", "At a charge of −1, its 4 nearest Se (at first 2.40 Å away) move about 0.15 Å inwards.", "With the Fermi level less than 0.94 eV below the conduction-band bottom its energy is below zero, so it would form until it had pushed the Fermi level back."]}, "run_times": {"this_property": ["Our DFT code, r²SCAN single point (8 atoms, 75 k-points): 7 s on 4 vCPUs (AMD EPYC).", "Our DFT code, HSE06 single point with band energies (8 atoms, 5×5×5 k-mesh, bands at 4 k-points): 80 s on 16 vCPUs (AMD EPYC).", "Our DFT code, r²SCAN single point with band energies (8 atoms, 5×5×5 k-mesh, bands at 4 k-points): 10 s on 4 vCPUs (AMD EPYC).", "Our DFT code, r²SCAN DFPT permittivity and Born charges with their ground state (8 atoms, 75 k-points): 11 min on 4 vCPUs (AMD EPYC).", "Our DFT code, r²SCAN DFPT Γ-point phonons with their ground state (8 atoms, 75 k-points): 11 min on 16 vCPUs (AMD EPYC).", "pydefect, finite-size charge corrections, 5 runs: 2 s each on 4 vCPUs (AMD EPYC), summing to 10 s.", "Its runs, timed or not, include those on the perfect crystal, and any on an element, but not those behind its hull of competing phases."]}}